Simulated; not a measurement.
{"formula": "La6Ir3Pd", "space_group": "P2_1/m", "property": "Bader charges", "method": {"name": "r²SCAN, with Bader's analysis of the density", "program": "our DFT code", "known_error": "In our tests on over 100 crystals, our DFT code's and VASP's mean charges of an element differed by 0.01 e in the median, and by about 0.3 e at most, in perchlorates, where our DFT code's match a calculation with all the electrons."}, "notes": ["Sites are numbered by element in the order of the structure's list, and are given only where an element's atoms differ by 0.05 e or more.", "A Bader charge is not an oxidation state: in a salt it's usually smaller, and in an alloy it also counts how the atoms share the space.", "Our own script averages the atoms' charges, and gives any maximum of the density on a bond between two like atoms of a non-metal or metalloid to those atoms.", "Electrons between the atoms, as in an electride, count as an atom's unless the density has a maximum there.", "The values leave out spin–orbit coupling."], "values": {"mean_charges_e": {"La": 1.27, "Ir": -2.02, "Pd": -1.58}, "charges_of_unlike_sites_e": {"La1": 1.34, "La2": 1.3, "La3": 1.29, "La4": 1.32, "La5": 1.24, "La6": 1.16, "Ir1": -2.01, "Ir2": -2.0, "Ir3": -2.06}, "mean_basin_volumes_Å3": {"La": 25.9, "Ir": 34.9, "Pd": 34.4}}, "structure": {"cell": {"a": 12.132, "b": 4.241, "c": 12.199, "beta": 110.15}, "sites": [["La", "2e", 0.0495, 0.25, 0.3885], ["La", "2e", 0.2338, 0.25, 0.7732], ["La", "2e", 0.4057, 0.25, 0.5695], ["La", "2e", 0.4446, 0.25, 0.1035], ["La", "2e", 0.7395, 0.25, 0.7296], ["La", "2e", 0.903, 0.25, 0.054], ["Ir", "2e", 0.4213, 0.25, 0.3396], ["Ir", "2e", 0.6698, 0.25, 0.0564], ["Ir", "2e", 0.9958, 0.25, 0.7909], ["Pd", "2e", 0.8082, 0.25, 0.4395]], "relaxed_in": "r²SCAN", "starting_structure": "a calculated one from the Alexandria database"}, "ground_state": {"method": "r²SCAN", "program": "our DFT code", "energy_above_hull_meV_per_atom": 3, "magnetic_order": "none"}, "run_times": {"this_property": ["Our DFT code, r²SCAN single point with Bader charges (20 atoms, 144 k-points): 34 s on 16 vCPUs (AMD EPYC)."]}}